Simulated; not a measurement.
{"step": "Al(CH3)3* + CoCl2* → Al(CH3)3Cl* + CoCl*", "face": "Co(0001)", "about": "Part of a network of reactions for the thermal atomic layer deposition of Co on itself. The slab was cut from the crystal at rev-vdW-DF2's lattice (a = 2.478, c = 4.003 Å), and is 6.0 Å thick, with its lowest 50% of atoms held. It's a magnet in rev-vdW-DF2, with up to 1.7 μB on an atom, and the learned potentials that proposed its structures take no spin. In rev-vdW-DF2's tests of this slab with Cl, CO and an adatom, a finer k-mesh than the energies' moved an energy of adsorption by up to 0.02 eV (1.2%), a wider cell (where the site was the same) by 0.01 eV (0.7%), and more held layers by 0.02 eV (0.9%), where the percentages are of those energies' mean size. r²SCAN+rVV10 makes the clean slab a stronger magnet than rev-vdW-DF2 does (1.80 μB an atom against 1.67), and can stand apart on it: counted from CH₄ and H₂, it puts a C atom 0.67 eV higher, against at most 0.13 on the pure metals without spin.", "method": "Plane-wave PAW DFT in our DFT code. rev-vdW-DF2 made the structures and vibrations, from starts that learned potentials proposed, and r²SCAN+rVV10, optB88-vdW and RPBE are single points on those structures. optB88-vdW is close kin to rev-vdW-DF2, so their agreement shows little, and RPBE has no dispersion, so it binds large fragments too weakly. A star marks what is adsorbed. Each fragment is alone in its cell on a clean face, where a film that grows is crowded and rough. Energies are electronic, with no zero-point energy unless they say so. The slab is Co100, with its lowest 50 atoms held, in a cell of 1.33 nm² by 22.5 Å, with a dipole correction. Its k-mesh is 2×2 shifted for structures and 2×2 shifted for energies, which are extrapolated from a Gaussian smearing of 0.2 eV. Each energy had a search for lower electronic states. rev-vdW-DF2's also tested for a magnet, and the other methods have spin only where it found one. Wavenumbers are with the slab held still, so by the reduced mass the stretch of a bond to one of its atoms is too low, by up to about half where that atom is much the lighter. Reactants and products are each at their lowest found, and apart, from runs that aren't among those timed here. For a metal complex that any cycle doses, a whole silane, H2, O2, O3 and N2O, that is only among the forms in which it lands from the gas. Atoms count as bonded within 1.22 times the sum of their covalent radii plus 0.1 Å, and hollows of different stacking aren't told apart.", "search": "The learned potential PET-MAD began 36 scans and 80 guesses with the bonds half made, and refined the lowest, which it also tried at 24 other places. Another learned potential climbed from 32 copies of the lowest tops. DFT tried 3 of the lowest paths, and a lower one may exist. Moves between sites and conformers are taken to be faster than the step. One calculator jumped between all these structures, which is the likely cause of any warning on its trajectory's energy.", "known_errors": ["Against 15 barriers of small molecules on Ru, Rh, Ir and NiAl, derived from measurements (three are those of functionals that match molecular beams, one of them RPBE), the mean absolute error was 0.41 eV (46% of the mean size) in rev-vdW-DF2, 0.50 (55%) in r²SCAN+rVV10, 0.35 (39%) in optB88-vdW and 0.16 (18%) in RPBE. On average rev-vdW-DF2 put the 7 from the gas 0.56 eV (77%) too low, the 5 splittings on the surface 0.29 eV (31%) too low and the 3 recombinations 0.28 eV (22%) too high. In rev-vdW-DF2, 29 differences between them of over 0.2 eV (0.87 on average) were 58% off, and 86% had the right sign. So rev-vdW-DF2 missed our pass mark (0.2 eV and 25%, with differences under 50% off and 85% right in sign). RPBE met it. Trends between faces are barely tested. No measured case had a halogen, a precursor or a large ligand, or was on Mo or a silicide.", "In all 26 whole reactions that were checked against tabulated enthalpies (of metal halides, carbonyls and RuO₄), all four methods put the way from the gaseous precursor to the film too far uphill, by a mean 1.6 to 1.9 eV a molecule (47% to 57% of the mean size). Their spread doesn't show this error, and how it's shared among the steps is unknown.", "A random 162 steps were searched again on PET-MAD alone, about three times as hard and from another seed. In rev-vdW-DF2 its top was over 0.1 eV lower (about 14% of a typical barrier) in 24, and that much higher in 11. Only 10 of the lower ones were converged saddles that lead to the products, and those were at most 0.5 eV lower.", "As a test of the program alone, VASP made r²SCAN+rVV10 single points on the same structures for 1099 steps of smaller fragments without spin. Its barriers differed from our DFT code's by a mean 0.004 eV (0.6% of their mean size), and by at most 0.03."], "outcome": "On the lowest proposed path DFT couldn't converge this step's saddle, so the barrier is only an estimate, which may be too high or too low. The top is no stationary point: DFT relaxed it with its reacting coordinates held where PET-MAD's path was highest, and with springs on any other bond within the adsorbate that was about to part. Its distances from the slab were held too, as a first relaxation slid away from that point or was otherwise unsound. ", "in_rev-vdW-DF2": {"apart": {"CoCl2*": "Co to 4 Co; Cl to 1 Co (×2)", "Al(CH3)3Cl*": "Al to 4 Co; C to 3 Co (×2); H to 1 Co (×2); Cl to 1 Co", "CoCl*": "Co to 3 Co"}, "at_the_top": {"bonds_to_the_slab_Å": {"Al1–Co(s)": [2.25, 2.26, 2.53, 2.91], "C2–Co(s)": [2.13], "C6–Co(s)": [2.11], "C10–Co(s)": [2.08], "Co14–Co(s)": [2.15, 2.15, 2.44, 2.77], "Cl15–Co(s)": [2.29], "Cl16–Co(s)": [2.3]}, "own_bonds_Å": {"Al1–C2": 2.11, "Al1–C6": 2.15, "Al1–C10": 2.22, "Al1–H13": 2.02, "Co14–Cl15": 2.24, "Al1–Cl16": 2.41}, "bader_charge_e": -0.4, "bader_charges_e": {"Al1": 2.22, "C2": -0.57, "C6": -0.55, "C10": -0.51, "Co14": 0.28, "Cl15": -0.55, "Cl16": -0.7}, "work_function_eV": {"clean": 5.22, "with_it": 4.47}, "d_band_centre_of_the_bonded_atoms_when_clean_eV": -1.39, "moment_of_the_cell_μB": {"clean": 165.6, "with_it": 165.72}, "largest_move_of_a_slab_atom_Å": 0.19, "wavenumbers_cm-1": "43i 15 42 51 95 116 135 137 154 166 171 216 234 242 250 264 265 285 287 344 357 402 432 496 561 568 616 630 677 683 1234 1251 1259 1330 1345 1357 1377 1383 1423 2604 2665 2677 2847 2872 2910 2937 2940 2999", "structure_Å": "Al1 0.00 0.00 1.82; C2 -1.03 -1.83 2.07; H3 -0.84 -1.37 3.08; H4 -0.49 -2.79 2.16; H5 -2.12 -2.01 2.17; C6 1.05 1.86 2.01; H7 0.66 1.54 3.02; H8 0.74 2.93 2.07; H9 2.14 1.81 2.17; C10 1.91 -1.04 2.24; H11 1.98 -2.11 2.47; H12 2.89 -0.57 2.42; H13 1.35 -0.67 3.16; Co14 -4.95 -0.01 1.60; Cl15 -6.58 1.28 2.44; Cl16 -2.02 1.14 2.45; Co(s) -0.91 -1.11 0.07; Co(s) -2.07 1.19 0.15; Co(s) 1.66 -0.97 0.18; Co(s) 0.48 1.32 0.06; Co(s) -5.87 -1.05 -0.04; Co(s) -7.01 1.18 0.19; Co(s) -3.37 -0.98 0.02; Co(s) -4.53 1.27 -0.06"}}, "notes": ["Al(CH3)3* has no energy, as it relaxed to Al(CH3)* + 2 CH3*.", "Whatever has over nine atoms other than H, or touched its own image, is in a wider cell than the rest. Each energy is taken against its own cell's clean slab."], "doubts": ["Some of these results are doubtful; see the notes after them."], "notes_on_the_results": {"doubts": ["The top changes the cell's moment by +0.1 μB in rev-vdW-DF2, but by +2.6 in r²SCAN+rVV10, so their magnetic states may differ."]}, "run_times": ["a search for a fragment's poses with the learned potential PET-MAD (113 atoms): 1,931 s on 16 vCPUs (AMD EPYC).", "a search for a step's saddles with the learned potential PET-MAD (116 atoms): 7,324 s on 16 vCPUs (Intel Xeon).", "rev-vdW-DF2 search for a saddle and its ends in our DFT code, with the learned potential PET-MAD choosing the steps, 2 runs (116 atoms): 4,126 to 8,436 s each on 16 vCPUs (AMD EPYC).", "rev-vdW-DF2 relaxation of a slab in our DFT code (100 atoms): 225 s on 16 vCPUs (AMD EPYC).", "rev-vdW-DF2 single point on a slab in our DFT code, with a search for lower electronic states, 3 runs (100 to 116 atoms): 259 to 626 s each on 16 vCPUs (AMD EPYC, Intel Xeon).", "r²SCAN+rVV10 single point on a slab in our DFT code, with a search for lower electronic states, 2 runs (100 to 116 atoms): 455 to 611 s each on 16 vCPUs (AMD EPYC).", "optB88-vdW single point on a slab in our DFT code, with a search for lower electronic states, 2 runs (100 to 116 atoms): 285 to 631 s each on 16 vCPUs (AMD EPYC, Intel Xeon).", "RPBE single point on a slab in our DFT code, with a search for lower electronic states, 2 runs (100 to 116 atoms): 281 to 388 s each on 16 vCPUs (AMD EPYC, Intel Xeon).", "searches for saddles and their ends with a learned potential, and not DFT (116 atoms): 44 s on one shared H100.", "rev-vdW-DF2 relaxation of a held top in our DFT code, with the learned potential PET-MAD choosing the steps, 2 runs (116 atoms): 255 to 345 s each on 16 vCPUs (AMD EPYC).", "rev-vdW-DF2 force constants of an adsorbate by finite differences in our DFT code, 3 runs (116 atoms): 1,315 to 6,189 s each on 16 vCPUs (AMD EPYC, Intel Xeon)."]}